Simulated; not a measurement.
{"formula": "Cu2SiTe3", "space_group": "Cc", "property": "point defect", "of": {"defect": "Mn on Cu's site", "site": ["Cu", "4a", 0.0127, 0.2534, 0.5045]}, "method": {"name": "r²SCAN+rVV10 supercell at one k-point, searched from several starting structures in PBEsol, corrected for its size, and set against HSE06's band edges", "program": "VASP 6.6.1, with our DFT code for the band edges and the permittivity, and pydefect 0.10.1 for the correction", "known_error": "Twenty-nine levels of Ti to Cu, nearly all in tetrahedral semiconductors, were 0.2 eV from measured ones on average, but both in gaps of over 3.5 eV were 0.8 too high; formation energies were 0.5 eV off for Schottky and Frenkel pairs, nearly all in halides, and a like calculation of neutral oxygen vacancies was 0.8 eV off."}, "notes": ["Charges from +4 to −2 were calculated, in a supercell of 48 atoms whose images lie 11.0 Å apart. There, at one mean-value k-point, away from Γ, VASP relaxed 39 defect structures with PBEsol, and then, with r²SCAN+rVV10, the best at each charge that the defect held. A relaxation stops, often at its first step in the second functional, once it is predicted to gain under 4 meV more in the first or 8 meV in the second, and that gain is counted. One that runs out of steps may have up to 50 meV left. The size correction (after Kumagai and Oba) uses a static permittivity of 11.8 to 14.0 by axis, from our DFT code's perturbation theory with r²SCAN. That functional gives this crystal a direct gap of only 0.52 eV, so the permittivity is a rough one, from a coarse k-mesh that avoids the points of high symmetry. Of two sites it is on the one that is lowest at a charge of +4, by 0.05 eV in PBEsol. Its other charges were started only there, and on another site its levels may differ.", "Where Mn has a partly filled d or f shell, its levels are less sure, since r²SCAN misplaces such a shell.", "The remaining notes are on the crystal's structure and ground state.", "The ground state's two gaps alone don't show whether spin–orbit coupling has inverted the bands.", "r²SCAN+rVV10 puts Cu's and Ag's filled d levels too high, so such a compound's gap is typically 0.6 to 1.1 eV too narrow, and can close.", "With spin–orbit coupling a gap in r²SCAN+rVV10 is usually too narrow, unless the bands are inverted, so it needn't be nearer the real one than the gap without."], "caution": "Some of these results are doubtful; see the notes after them.", "values": {"host_band_gap_eV": 0.87, "stable_charges": [1, 0], "transition_levels": [{"charges": "+1/0", "above_valence_band_eV": 0.75, "below_conduction_band_eV": 0.12}], "formation_energy_with_fermi_level_at_valence_band_top_eV": {"+1": 0.54, "0": 1.29, "-1": 2.41}, "formation_energy_with_fermi_level_in_mid_gap_eV": 0.98, "growth_for_these_energies": {"favours_the_defect": "most", "chemical_potentials_from_elements_at_0_K_eV": {"Mn": -1.01, "Cu": -0.1}, "in_equilibrium_with": ["the phases into which the crystal would decompose, in its place", "solid Cu₄Si from our own calculations", "solid Si₂Te₃ from our own calculations", "solid Cu₃SiTe₄ from Alexandria", "solid MnSiTe₃ (structure by analogy)"]}, "unpaired_electrons": {"+1": 5, "0": 4}}, "structure": {"cell": {"a": 7.191, "b": 12.532, "c": 7.208, "beta": 108.97}, "sites": [["Cu", "4a", 0, 0.0851, 0], ["Cu", "4a", 0.0127, 0.2534, 0.5045], ["Si", "4a", 0.0219, 0.415, 0.0201], ["Te", "4a", 0.3799, 0.084, 0.1345], ["Te", "4a", 0.3858, 0.2481, 0.6329], ["Te", "4a", 0.391, 0.4151, 0.1265]], "relaxed_in": "r²SCAN+rVV10", "starting_structure": "a calculated one from the Materials Project"}, "ground_state": {"method": "r²SCAN+rVV10", "program": "our DFT code", "energy_above_hull_meV_per_atom": 21, "magnetic_order": "none"}, "notes_on_the_results": {"notes": ["Aligned by the mean electrostatic potential, HSE06's valence-band top lies 0.38 eV below r²SCAN+rVV10's, and its conduction-band bottom 0.09 eV above r²SCAN+rVV10's, whose gap is 0.41 eV with the supercell's settings. These values leave out spin–orbit coupling, which narrows the ground state's gap by 0.15 eV. Unless it is said below, a deep level stays put while those edges move, so its depth changes by that edge's shift.", "No negative state was found to be stable in the gap (though the crossing (0/−1) lies only 0.24 eV inside the conduction band).", "At a charge of +1, with five unpaired electrons and 95% of the atoms' spin on one Mn, it has 4 Te at 2.66 to 2.73 Å, where Cu had 4 Te at 2.54 Å. At a charge of 0, with four unpaired electrons and 91% of the atoms' spin on one Mn, it has 4 Te at 2.62 to 2.66 Å, where Cu had 4 Te at 2.54 Å.", "These energies put the crystal 21 meV per atom above its competing phases of other formulas, which is within the functional's error, so it is taken as level with them, which narrows the chemical potentials' range or fixes them.", "These numbers aren't settled, and are only for information. With the Fermi level at the valence-band top, the formation energy came out at 2.79 eV at a charge of +2.", "Elemental Mn is taken as antiferromagnetic, body-centred cubic δ-Mn. That came out below α-Mn, the real form at room temperature, in the collinear magnetic orders that we calculated.", "At a charge of −1, where it isn't stable, the last carriers may be the band's own, which only so small a cell holds near the defect. Only the nearest neighbours are listed, so longer bonds may be left out.", "The remaining notes are on the crystal's structure and ground state.", "Only estimates put some other structures of this formula higher, so one may still be lower. They rest on stored DFT results in our DFT code's r²SCAN, shifted by a fit to the scale of our DFT code's r²SCAN+rVV10. Only the shift depends on structures that a learned potential relaxed."]}, "run_times": {"this_property": ["Our DFT code, r²SCAN single point (12 atoms, 36 k-points): 15 s on 4 vCPUs (Intel Xeon 6975P-C).", "Our DFT code, r²SCAN single point (12 atoms, 135 k-points): 18 s on 16 vCPUs (AMD EPYC).", "Our DFT code, r²SCAN single point with band energies (12 atoms, 80 k-points, bands at 146 k-points): 3 s on one H100 GPU.", "Our DFT code, r²SCAN single point with band energies (12 atoms, 80 k-points, bands at 37 k-points): 42 s on 4 vCPUs (Intel Xeon Platinum 8488C).", "Our DFT code, r²SCAN single point with band energies (12 atoms, 80 k-points, bands at 15 k-points): 9 s on 16 vCPUs (AMD EPYC).", "Our DFT code, HSE06 single point with band energies (12 atoms, 60 k-points, bands at 4 k-points): 4.3 min on 16 vCPUs (AMD EPYC).", "Our DFT code, HSE06 single point (12 atoms, 60 k-points): 3.3 min on 16 vCPUs (AMD EPYC).", "Our DFT code, r²SCAN single point with band energies (12 atoms, 4×4×4 k-mesh, bands at 4 k-points): 17 s on 4 vCPUs (Intel Xeon 6975P-C).", "Our DFT code, r²SCAN DFPT permittivity and Born charges with their ground state (12 atoms, 3×3×3 k-mesh): 14 min on 4 vCPUs (Intel Xeon 6975P-C).", "Our DFT code, r²SCAN DFPT Γ-point phonons with their ground state (12 atoms, 3×3×3 k-mesh): 40 min on 16 vCPUs (Intel Xeon).", "pydefect, finite-size charge corrections, 37 runs: 1 to 3 s each on 4 vCPUs, summing to 76 s.", "Its runs, timed or not, include those on the perfect crystal, and any on an element, but not those behind its hull of competing phases."]}}